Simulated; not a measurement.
{"formula": "Ca3Rh", "space_group": "Cmcm", "property": "optical response and colour of a metal", "method": {"name": "r²SCAN+rVV10", "program": "dft", "known_error": "In our tests on 21 metals, its reflectance near 633 nm missed the measured one by 4 percentage points in the median, but by 19 to 28 in copper, TiN and AuAl₂, and in an earlier test by 38 in VN."}, "notes": ["The spectrum is that of independent particles, without local fields or spin–orbit coupling. The free electrons' damping isn't calculated, but taken as 0.1 eV. The transitions between bands are smeared by 0.1 eV, and their lifetimes, which would smooth peaks and dips, are left out.", "A reflectance is a flat surface's at normal incidence, and the colour is that of its mirror reflection in daylight. They and ε are means over polarisations. The film is free-standing and has that mean ε, and the sunlight is AM1.5G. The sphere is far smaller than the wavelength, and a value for a range is a mean over photon energy.", "Local fields would change ε most for light polarised perpendicular to its layers.", "The lowest plasmon is taken as the first energy at which ε₁ rises through zero with an ε₂ under 2, or under 5 if that zero is sharp. The strongest peak of energy loss can lie far higher. Over 8 eV ε₁ often grazes zero, so the plasmon can be many eV wide, and another zero could have counted. Its energy hasn't been tested against measurement."], "caution": "The crystal's structure or ground state is in some doubt; see the notes after the results.", "structure": {"cell": {"a": 4.034, "b": 12.504, "c": 9.378}, "sites": [["Ca", "4c", 0, 0.083, 0.25], ["Ca", "8f", 0, 0.3496, 0.069], ["Rh", "4c", 0, 0.7452, 0.25]], "relaxed_in": "r²SCAN+rVV10", "starting_structure": "a calculated one from the Alexandria database"}, "values": {"unscreened_plasma_energy_of_free_electrons_eV": 3.31, "least_unscreened_plasma_energy_over_polarisations_eV": 3.07, "polarisation_of_plasmon_and_onset": "along b", "lowest_plasmon_eV": 9.55, "interband_onset_eV": null, "reflectance_percent": {"450 nm": 49, "550 nm": 54, "633 nm": 56, "650 nm": 57}, "permittivity_at_633_nm": {"ε1": -5.2, "ε2": 12}, "interband_ε2": {"0.5 eV": 40, "0.75 eV": 36, "1 eV": 32, "1.25 eV": 23, "1.5 eV": 15, "2 eV": 11, "3 eV": 6.5, "5 eV": 2.6}, "plasmonic_quality_−ε1/ε2_at_633_nm": 0.44, "colour_CIELAB": {"L*": 78, "a*": 1, "b*": 4, "C*": 4}, "sunlight_absorbed_by_an_opaque_piece_percent": 41, "daylight_through_a_10_nm_film_percent": 39, "width_of_hyperbolic_range_eV": 0.0, "absorption_of_a_small_sphere_in_water_um2_per_um3": {"400 to 700 nm": 32, "700 to 1350 nm": 7.2}, "mean_interband_ε2_from_800_to_2500_nm": 29}, "ground_state": {"method": "r²SCAN+rVV10", "program": "dft", "energy_above_hull_meV_per_atom": 12, "magnetic_order": "none"}, "notes_on_the_results": {"notes": ["The free electrons' plasma energy is 3.31 eV (3.2 along a, 3.6 along b and 3.1 along c). The plasmon is given for light polarised along b, where the crystal conducts best. That polarisation's ε₁ first rises through zero at 5.87 eV, but with an ε₂ of 2.2 that is too damped to count as a plasmon. With such a loss a zero counts only if its width is under a fifth of its energy, and this one's width is 3.55 eV. The lowest zero that is sharp, or has little loss, is the plasmon at 9.55 eV.", "For light polarised along b, the ε₂ of the transitions between bands is already over 1 at 0.3 eV, the lowest energy that is looked at, so no onset is given. A clear window, in which it stays under 1 just above the plasmon, is looked for only where the plasmon lies under 5 eV.", "At 633 nm, depending on the polarisation, it reflects 53% along a, 58% along b and 58% along c, a contrast of 4 points by the unrounded values.", "Between 0.5 and 5 eV, a small sphere of it in water absorbs with its most prominent peak at 4.52 eV, where its cross-section for each volume is 134 μm² per μm³ and ε is −2.4 + 2.7i for the polarisation that absorbs most. The sphere's plasmon needs ε₁ near −3.5 and a small ε₂.", "From 5.84 eV to 6.37 eV, ε₁ is negative for one polarisation and positive for another, and that is the widest of several such stretches. But to count as hyperbolic it has to be larger in size than ε₂ in both, and no such range is 0.05 eV wide. Within that stretch it comes nearest at 6.24 eV, where ε is 0.06 + 2.8i along a, 0.14 + 2.5i along b and −0.23 + 1.8i along c.", "The remaining notes are on the crystal's structure and ground state.", "The crystal lies 12 meV per atom above another structure of this formula, one built by analogy with a form of Eu₃Rh, in space group Pnma."]}, "run_times": {"this_property": ["r²SCAN+rVV10 single point with independent-particle optics (8 atoms, 288 k-points, 144-point k-mesh for the optics, 153 bands, k·p interpolation between the k-points): 1.8 min on 4 vCPUs (AMD EPYC)."]}}